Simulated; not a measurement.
{"formula": "ScIr4Ge2", "space_group": "P4_2/mnm", "property": "electric field gradients and quadrupole couplings", "method": {"name": "r²SCAN", "program": "dft", "known_error": "These runs use's own PAW data, which differ from the ground state's."}, "notes": ["The gradients are for atoms at rest. Vzz is the tensor's principal value of largest size. A coupling is the size of eQVzz/h, for the isotope's tabulated quadrupole moment Q (Stone, IAEA, INDC(NDS)-0833, 2021).", "Spin–orbit coupling is left out, which can move the gradients at and beside Ir. In our tests it moved some heavy elements' by next to nothing, and Bi's in Bi₂Se₃ by over half."], "caution": "Some of these results are doubtful; see the notes after them.", "structure": {"cell": {"a": 7.592, "c": 3.884}, "sites": [["Sc", "2a", 0, 0, 0], ["Ir", "8i", 0.1642, 0.5727, 0], ["Ge", "4f", 0.2696, 0.2696, 0]], "relaxed_in": "r²SCAN", "starting_structure": "a guess, made by putting other elements into a known structure and scaling its cell"}, "values": {"sites": {"Sc": {"Vzz_1e21_V_per_m2": -2.47, "asymmetry": 0.78, "isotope": "45Sc", "quadrupole_coupling_size_MHz": 13.2, "highest_NQR_line_MHz": 2.64}, "Ir": {"Vzz_1e21_V_per_m2": -13.7, "asymmetry": 0.43, "Vzz_axis": "at right angles to c (towards a neighbouring Ir)", "isotope": "191Ir", "quadrupole_coupling_size_MHz": 271, "highest_NQR_line_MHz": 140}, "Ge": {"Vzz_1e21_V_per_m2": 7.53, "asymmetry": 0.46, "isotope": "73Ge", "quadrupole_coupling_size_MHz": 35.7, "highest_NQR_line_MHz": 5.85}}}, "ground_state": {"method": "r²SCAN", "program": "dft", "energy_above_hull_meV_per_atom": 148, "magnetic_order": "none"}, "notes_on_the_results": {"notes": ["By Löwdin's projections in the DFT code, Ir's d orbitals hold 8.04 electrons, and dxy + dx²−y² − (dxz + dyz)/2 − dz² is 0.00, with z along the axis of Vzz. These counts move charge from anions to cations, so they compare only between sites with like neighbours, and to about 0.03 electron. A positive imbalance makes Vzz more positive, but uneven p orbitals, which aren't counted, often outweigh it.", "The gradient at Ir is less sure than the known error says.", "At Sc and Ge, a coarser mesh of k-points may change the gradient by up to a quarter, or by 0.04 × 10²¹ V/m² where it is small."]}, "run_times": {"this_property": ["r²SCAN single point with electric field gradients (14 atoms, 792 k-points): 1.8 min on 4 vCPUs (Intel Xeon).", "r²SCAN single point with electric field gradients on a coarser k-mesh as a check (14 atoms, 400 k-points): 29 s on 4 vCPUs (Intel Xeon).", "r²SCAN single point (14 atoms, 400 k-points): 77 s on 4 vCPUs (Intel Xeon).", "Together these used 14 vCPU-minutes."]}}